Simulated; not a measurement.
{"formula": "YSb", "space_group": "Fm-3m", "property": "the elastic constants, and the bulk, shear and Young's moduli", "method": {"name": "small strains, starting from the crystal as relaxed in LDA", "program": "our DFT code", "run_in": "LDA", "as_run": ["Our DFT code strained the relaxed crystal, in LDA."], "in_general": "The cell is strained slightly along each independent direction, its atoms are relaxed, and the elastic constants are read from the stresses, in the ground state's own method and magnetic order. The moduli are Hill's means for a dense polycrystal at 0 K. They say how a perfect crystal gives at first, and nothing of when it yields or breaks. Our DFT code, VASP or ABINIT gives the forces and stresses, and our own scripts fit the constants to them. Outside our DFT code they also relax the atoms, and they correct VASP's stress for its cutoff."}, "notes": ["Our DFT code strained the relaxed crystal, in LDA."], "caution": "Some of these results are doubtful; see the notes after them.", "structure": {"cell": {"a": 6.06}, "sites": [["Y", "4a", 0, 0, 0], ["Sb", "4b", 0.5, 0.5, 0.5]], "relaxed_in": "LDA", "starting_structure": "a measured one from the Crystallography Open Database"}, "values": {"bulk_modulus_in_GPa": 70, "shear_modulus_in_GPa": 40, "Young's_modulus_in_GPa": 101}, "notes_on_the_results": {"notes": ["Elastic constants in GPa (atoms relaxed under strains of about 2%): C₁₁ = 176, C₁₂ = 17.4, C₄₄ = 24.6.", "A polycrystal, by Hill's mean: bulk modulus 70.3 GPa, shear modulus 40.2 GPa, Young's modulus 101 GPa, Poisson's ratio 0.26. The crystal is so anisotropic that the mean is only a rough guide, since Reuss's and Voigt's bounds put the shear modulus between 33.9 and 46.5 GPa."]}, "run_times": {"this_calculation": ["Our DFT code, LDA relaxation in a fixed cell for the elastic constants, 2 runs (2 atoms, 19×19×19 k-mesh, 1 step): 3 to 5 s each on 16 vCPUs."]}}